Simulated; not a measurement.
{"formula": "MgIn8Sn2", "space_group": "C2/m", "property": "electric field gradients and quadrupole couplings", "method": {"name": "r²SCAN", "program": "dft", "known_error": "In our tests on 74 crystals, 83 quadrupole couplings of various elements lay typically 10% from the measured ones, and within 25% four times in five, though small ones can be far off."}, "notes": ["The gradients are for atoms at rest. Vzz is the tensor's principal value of largest size. A coupling is the size of eQVzz/h, for the isotope's tabulated quadrupole moment Q (Stone, IAEA, INDC(NDS)-0833, 2021). A site's number counts its element's sites in the structure's order.", "Spin–orbit coupling is left out, which can move the gradients at and beside In and Sn. In our tests it moved some heavy elements' by next to nothing, and Bi's in Bi₂Se₃ by over half.", "The remaining notes are on the crystal's structure and ground state.", "r²SCAN puts grey tin, the reference for Sn, about 0.1 eV per atom too far below white tin, the metal (against the real difference in Mehl et al., arXiv:2010.07168). So a metal's formation energy can be about 0.1 eV too high for each Sn atom, as our fit to measured intermetallics also finds, with a wide scatter. That changes its energy above the hull only where elemental Sn is a competing phase."], "caution": "Some of these results are doubtful; see the notes after them.", "structure": {"cell": {"a": 12.187, "b": 9.403, "c": 5.486, "beta": 94.75}, "sites": [["Mg", "2a", 0, 0, 0], ["In", "4i", 0.2515, 0, 0.0946], ["In", "4i", 0.3923, 0, 0.6498], ["In", "8j", 0.0835, 0.2759, 0.8039], ["Sn", "4i", 0.131, 0, 0.5485]], "relaxed_in": "r²SCAN", "starting_structure": "a calculated one from the Alexandria database"}, "values": {"sites": {"Mg": {"Vzz_1e21_V_per_m2": 0.66, "asymmetry": 0.41, "isotope": "25Mg", "quadrupole_coupling_size_MHz": 3.15, "highest_NQR_line_MHz": 0.917}, "In1": {"Vzz_1e21_V_per_m2": 5.87, "asymmetry": 0.42, "Vzz_axis": "at 77° to its shortest bond (to In)", "isotope": "115In", "quadrupole_coupling_size_MHz": 110, "highest_NQR_line_MHz": 18.0}, "In2": {"Vzz_1e21_V_per_m2": -4.98, "asymmetry": 0.21, "Vzz_axis": "at 46° to its shortest bond (to In)", "isotope": "115In", "quadrupole_coupling_size_MHz": 93.0, "highest_NQR_line_MHz": 15.4}, "In3": {"Vzz_1e21_V_per_m2": 10.0, "asymmetry": 0.93, "Vzz_axis": "at 69° to its shortest bond (to In)", "isotope": "115In", "quadrupole_coupling_size_MHz": 188, "highest_NQR_line_MHz": 28.9}, "Sn": {"Vzz_1e21_V_per_m2": 5.82, "asymmetry": 0.31}}}, "ground_state": {"method": "r²SCAN", "program": "dft", "energy_above_hull_meV_per_atom": 82, "magnetic_order": "none"}, "notes_on_the_results": {"notes": ["At In2, a coarser mesh of k-points changes the gradient by 6%.", "By Löwdin's projections, In1's p orbital along the axis of Vzz holds 0.58 electrons, and the two across it 0.71 each on average; In2's p orbital along the axis of Vzz holds 0.58 electrons, and the two across it 0.52 each on average; In3's p orbital along the axis of Vzz holds 0.55 electrons, and the two across it 0.69 each on average. These counts move charge from anions to cations, so they compare only between sites with like neighbours, and to about 0.03 electron. In our tests an imbalance of under 0.2 electron followed the gradient poorly.", "At Mg and Sn, a coarser mesh of k-points may change the gradient by up to a quarter, or by 0.04 × 10²¹ V/m² where it is small.", "Where the asymmetry is near 1, Vzz's sign and axis say little."]}, "run_times": {"this_property": ["r²SCAN single point with electric field gradients, 2 runs (11 atoms): 12 s (288 k-points) and 20 s (686 k-points) on 16 vCPUs (Intel Xeon).", "r²SCAN single point (11 atoms, 288 k-points): 16 s on 16 vCPUs (Intel Xeon).", "Together these used 13 vCPU-minutes."]}}